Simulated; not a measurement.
{"formula": "BaSrAmSbO6", "space_group": "P-1", "property": "refractive index and optical absorption", "method": {"name": "r²SCAN by independent particles, moved to HSE06's gap, without excitons, local fields, phonons or spin–orbit coupling", "program": "dft", "known_error": "We have no test on magnets, and in our tests on 54 other crystals with direct gaps over 1.2 eV, it missed the refractive index measured below the gap by 3% on average."}, "notes": ["Spin–orbit coupling, which is left out, splits a partly filled f shell, and may change the gap and this spectrum markedly.", "The onsets share the error of HSE06's gap. We have no test on such magnets, and in our tests on four magnetic dioxides of actinides HSE06 missed the measured gap by 0.3 eV on average.", "Coordinates of k are in the reciprocal axes of the conventional cell.", "The remaining notes are on the crystal's structure and ground state.", "Nearly all the compounds of Am from which the hull is built are copies of like elements' compounds, so a missing competing phase is likelier than usual.", "A partly filled 5f shell has several states in r²SCAN, and a calculation can end in one that is up to 0.1 eV per atom above the lowest, with another gap and another ranking of the magnetic orders. In our tests against measurement, r²SCAN bound trivalent americium too weakly, by about 0.8 eV for each Am atom, and tetravalent by 0.4. So it can make americium divalent where it really isn't.", "The ground state's moments on americium are the spins alone, without the orbital moments that spin–orbit coupling brings. In trivalent americium, the usual kind, the orbital moment cancels the spin, so americium may really have no moment.", "r²SCAN puts the filled 5f levels of americium too high and the empty ones too low, so the real gap may be much wider than r²SCAN's, as it was by 1.5 to 2 eV in our tests of three dioxides.", "The ground state's two gaps alone don't show whether spin–orbit coupling has inverted the bands.", "With spin–orbit coupling a gap in r²SCAN is usually too narrow, unless the bands are inverted, so it needn't be nearer the real one than the gap without.", "r²SCAN can choose the wrong magnetic order, or give one to a crystal that really has none."], "caution": "Some of these results are doubtful; see the notes after them.", "values": {"refractive_index_at_long_wavelengths": 1.95, "electronic_permittivity": 3.81, "refractive_index_at_589_nm": 2.02, "refractive_index_at_589_nm_by_polarisation": {"at 36° from a": 2.0, "at 22° from c": 2.01, "at 31° from b": 2.03}, "birefringence_at_long_wavelengths": 0.02, "birefringence_at_589_nm": 0.029, "abbe_number": 14, "onset_of_direct_absorption_at_1_per_μm_eV": 3.02, "onset_above_band_gap_eV": 0.14, "onset_of_direct_absorption_at_10_per_μm_eV": 3.08, "direct_absorption_at_589_nm_per_μm": 0, "efficiency_of_an_ideal_solar_cell_0.5_μm_thick_by_direct_absorption_percent": 3.9}, "structure": {"cell": {"a": 6.017, "b": 5.99, "c": 8.449, "alpha": 90.36, "beta": 90.61, "gamma": 90.09}, "sites": [["Ba", "2i", 0.0041, 0.5163, 0.7489], ["Sr", "2i", 0.4924, 0.0269, 0.7526], ["Am", "1a", 0, 0, 0], ["Am", "1h", 0.5, 0.5, 0.5], ["Sb", "1b", 0, 0, 0.5], ["Sb", "1e", 0.5, 0.5, 0], ["O", "2i", 0.0801, -0.0001, 0.2696], ["O", "2i", 0.2137, 0.2507, 0.5377], ["O", "2i", 0.2419, 0.2931, 0.9749], ["O", "2i", 0.2502, 0.789, 0.5436], ["O", "2i", 0.305, 0.765, 0.9553], ["O", "2i", 0.4412, 0.5372, 0.2308]], "relaxed_in": "r²SCAN", "starting_structure": "a guess, made by putting other elements into another crystal's structure, with its cell estimated from like compounds, by learned potentials and a fit to DFT's volumes"}, "ground_state": {"method": "r²SCAN", "program": "dft", "energy_above_hull_meV_per_atom": 13, "magnetic_order": "ferromagnetic"}, "notes_on_the_results": {"notes": ["Every transition is moved up by 2.43 eV, which makes the least direct gap 3.02 eV, as in HSE06. The band gap in HSE06 is 2.88 eV, and without phonons nothing is absorbed between the two.", "The transition across r²SCAN's least direct gap, at the zone-boundary point k = (0, 0.5, 0), is weak: its Kane energy 2|p|²/m is 0.03 eV, as a mean over polarisations. That is summed over the 2 transitions within about 0.03 eV of the lowest. No transition at that point up to 3.0 eV higher has a mean Kane energy of 1 eV. But absorption is strong just above that gap, so the transition across the least direct gap doesn't describe the edge.", "The polarisations' onsets lie close together: their spread, from where one reaches 1 per μm to where all do, is 0.02 eV.", "Up to 10 eV, the mean ε₂, smoothed by 0.1 eV, has peaks of 2.6 at 3.2 eV, 0.90 at 5.7 eV and 1.6 at 7.1 eV.", "Sunlight (AM1.5G) offers 2.5 mA/cm² above the band gap of 2.88 eV, of which a film 500 nm thick on a mirror, with no reflection at its front, absorbs 1.6 by direct transitions. With only the radiative loss of a perfect absorber with that gap, a film's efficiency would be 3.9%. That is as uncertain as the absorption near the edge.", "The shift exceeds the gap that it corrects, so the strength of the absorption near the edge is uncertain. Where that absorption is strong, the index is uncertain too, even at long wavelengths. In a magnet one shift for all transitions is crude, and those within an ion's own shell, which colour many such crystals, are missing. With Am, spin–orbit coupling could lower the edge by anything from almost nothing to about 1.2 eV, and no value from this spectrum is corrected for that. If p, d or f levels of Am and Sb form a band edge, spin–orbit coupling mixes them, which can brighten a weak or forbidden transition, though not one that parity forbids. r²SCAN misplaces the f levels of Am, so the transitions from or to them are unreliable."]}, "run_times": {"this_property": ["HSE06 single point with band energies, 2 runs (20 atoms, 24 k-points, bands at 8 k-points, spin-polarised): 20 min each on 16 vCPUs (Intel Xeon).", "PBEsol+U single point, 2 runs (20 atoms, 8 k-points, spin-polarised): 25 to 62 s each on 4 vCPUs (Intel Xeon).", "PBEsol+U search for the lowest filling of the orbitals (20 atoms, 8 k-points, spin-polarised, light settings): 2.3 min on 4 vCPUs (Intel Xeon).", "r²SCAN single point with independent-particle optics, 2 runs (20 atoms, 192 k-points, spin-polarised): 7.7 min (1 k-point for the optics, 71 empty bands) and 31 min (108 empty bands, k·p interpolation between the k-points) on 16 vCPUs (Intel Xeon).", "Together these used 21 vCPU-hours."]}}